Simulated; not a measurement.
{"formula": "CaSc2O4", "space_group": "Cmcm", "property": "point defect", "of": {"defect": "O vacancy", "site": ["O", "4c", 0, 0.4505, 0.25]}, "method": {"name": "DD-RSH-CAM supercell at one k-point, with the atoms held where r²SCAN left them after a search in PBEsol, and corrected for its size", "program": "VASP 6.6.1, with our DFT code for the band gap and the permittivities, and pydefect 0.10.1 for the correction", "known_error": "Seven anion vacancies' levels were 0.2 eV from measured ones on average."}, "notes": ["In our tests on nine oxides of Zn, Cd or main-group metals, DD-RSH-CAM's gap was always wider than the measured one, by 0.7 eV on average. So this gap may be too wide, and levels may lie nearer one edge or both than is given.", "The remaining notes are on the crystal's structure and ground state.", "The gap in r²SCAN is typically 20 to 30% too narrow, by our tests."], "caution": "Some of these results are doubtful; see the notes after them.", "structure": {"cell": {"a": 3.111, "b": 10.277, "c": 10.363}, "sites": [["Ca", "4c", 0, 0.1121, 0.25], ["Sc", "8f", 0, 0.3663, 0.0724], ["O", "4a", 0, 0, 0], ["O", "4c", 0, 0.4505, 0.25], ["O", "8f", 0, 0.2657, 0.61]], "relaxed_in": "r²SCAN", "starting_structure": "a calculated one from the Alexandria database"}, "values": {"host_band_gap_eV": 5.91, "stable_charges": [2, 1, 0], "further_charges_may_be_stable": true, "transition_levels": [{"charges": "+2/+1", "above_valence_band_eV": 3.78, "below_conduction_band_eV": 2.13}, {"charges": "+1/0", "above_valence_band_eV": 5.26, "below_conduction_band_eV": 0.65}]}, "ground_state": {"method": "r²SCAN", "program": "our DFT code", "energy_above_hull_meV_per_atom": 16, "magnetic_order": "none"}, "notes_on_the_results": {"notes": ["Charges from +2 to 0 were calculated, in a supercell of 98 atoms whose images lie 10.3 Å apart. There, at one mean-value k-point, away from Γ, VASP relaxed eight defect structures with PBEsol, and then, with r²SCAN, the best at each charge that the defect held. A relaxation stops, often at its first step in the second functional, once it is predicted to gain under 4 meV more in the first or 8 meV in the second, and that gain is counted. One that runs out of steps may have up to 50 meV left. The size correction (after Kumagai and Oba) uses a static permittivity of 18 to 23 by axis. Of three sites it is on the one that is lowest at a charge of +2, by 0.25 and 1.02 eV in PBEsol. Its other charges were started only there, and on another site its levels may differ.", "VASP then ran DD-RSH-CAM on three of the defect's structures and on the perfect cell, with the atoms held. Those are the states that were stable in r²SCAN or might become so, and the hybrid hasn't tested any other charge. The valence-band top is the perfect cell's highest level, moved by r²SCAN's step from its k-point to the true top, and the gap of 5.9 eV is DD-RSH-CAM's by our DFT code. DD-RSH-CAM's share of exact exchange falls from 100% at short range to 24% at long range, which is the inverse of the crystal's electronic permittivity, and is half way between at 0.3 Å.", "As the Fermi level rises through the gap, the defect's charge goes from +2 to +1, then 0. (+2/+1) lies 3.78 eV above the valence-band top and 2.13 eV below the conduction-band bottom. (+1/0) lies 5.26 eV above the valence-band top and 0.65 eV below the conduction-band bottom. No negative state was found to be stable in the gap.", "Counting from the valence-band top, the study from r²SCAN's energies, in HSE06's gap of 4.5 eV, has (+2/+1) at 2.98 eV; (+1/0) at 4.34 eV. That puts (+2/+1) 1.50 eV and (+1/0) 0.15 eV below HSE06's conduction-band bottom.", "At a charge of +2, its 2 nearest Sc (at first 2.03 Å away) move about 0.25 Å outwards, and its 2 nearest Ca (at first 2.28 Å away) move about 0.15 Å outwards. At a charge of +1, with one unpaired electron and 71% of the atoms' spin on two Sc and two Ca, its 2 nearest Sc (at first 2.03 Å away) move about 0.15 Å outwards, and its 2 nearest Ca (at first 2.28 Å away) move about 0.05 Å outwards. At a charge of 0, its 2 nearest Sc (at first 2.03 Å away) move about 0.05 Å outwards, and its 2 nearest Ca (at first 2.28 Å away) move by under 0.05 Å on average.", "No run was made at a negative charge, since the search stops where PBEsol shows no level of the defect's own for more electrons, so such a state isn't ruled out.", "The remaining notes are on the crystal's structure and ground state.", "The crystal lies 16 meV per atom above another structure of this formula, a measured one (COD 1528585) in space group Pnma."]}, "run_times": {"this_property": ["Our DFT code, r²SCAN DFPT permittivity and Born charges with their ground state (14 atoms, 80 k-points, further k-points of its own for the field's response): 12 s on 16 vCPUs (AMD EPYC).", "Our DFT code, RPA@r²SCAN dielectric matrix at one q-point with its ground state (14 atoms, 5 k-points, 691 empty bands, 150 eV screening cutoff): 11 s on 16 vCPUs (AMD EPYC).", "Our DFT code, DD-RSH-CAM single point (14 atoms, 48 k-points): 46 s on 16 vCPUs (AMD EPYC).", "Our DFT code, r²SCAN single point (14 atoms, 80 k-points): 13 s on 4 vCPUs (AMD EPYC).", "Our DFT code, HSE06 single point (14 atoms, 48 k-points): 42 s on 16 vCPUs (AMD EPYC).", "Our DFT code, r²SCAN single point with band energies (14 atoms, 108 k-points, bands at 4 k-points): 12 s on 4 vCPUs (AMD EPYC).", "Our DFT code, r²SCAN DFPT Γ-point phonons, permittivity and Born charges with their ground state (14 atoms, 80 k-points, further k-points of its own for the field's response): 26 s on 16 vCPUs (AMD EPYC).", "pydefect, finite-size charge corrections, 9 runs: 2 to 5 s each on 4 vCPUs, summing to 29 s.", "Its runs, timed or not, include those on the perfect crystal, and the semilocal search for the defect's structures."]}}